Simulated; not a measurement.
{"formula": "Tl2VBr6", "space_group": "C2/m", "property": "relaxed structure and formation energy", "method": {"name": "r²SCAN+U+rVV10 (U = 1 eV on V)", "program": "our DFT code", "known_error": "On oxides and halides with a U in our tests, it missed measured formation enthalpies by 0.03 eV per atom and volumes by 2% on average. Its competing phases and elements may have used any of our builds. Put on one zero, their energies agreed within 0.13 meV per atom in nine of ten, but about one magnetic run in fifty ended in another state."}, "notes": ["A learned potential took the relaxation's first steps, and DFT finished it. No distortion of lower symmetry was looked for, except any that an order of spins or orbitals brings, so the crystal may be unstable against one.", "The values with spin–orbit coupling rest on a further run, with no atom moved and the spins started along c. All the others leave it out. In our tests on six compounds, our DFT code and VASP differed by 0.01 eV per atom on average in the coupling's effect on the formation energy.", "The hull is built from a list of measured and predicted phases of these elements, in the same method. Most of those were relaxed by a learned potential and then loosely by DFT, which in a few left the potential's cell as it was.", "The energies of the metals with a U, and of O₂, F₂ and Cl₂, each have a shift that is fitted to measured formation enthalpies.", "A label such as V1 counts that element's sites, in the structure's order.", "The crystal's structure is within 0.1 Å of space group I4/m.", "The formation energy is relative to hcp Tl, V's fitted energy and solid Br₂.", "In our tests on five chlorides and bromides, the gap in r²SCAN with a U was up to 1.5 eV too narrow.", "r²SCAN+U+rVV10 can choose the wrong magnetic order, or give one to a crystal that really has none.", "A U can give moments to a compound with one d electron that really has none, as it does the metal SrVO₃, and VO₂, whose ions really pair.", "With a U, an order of the d orbitals can distort a crystal far more than it really does."], "caution": "Some of these results are doubtful; see the notes after them.", "values": {"formation_energy_eV_per_atom": -0.908, "energy_above_hull_meV_per_atom": 17, "band_gap_eV": 0.61, "density_g_per_cm3": 5.94, "volume_Å3_per_atom": 29.19, "magnetic_order": "ferromagnetic", "kind_of_order_is_decided_in_this_method": false, "net_moment_μB_per_formula_unit": 1.0, "formation_energy_with_spin_orbit_eV_per_atom": -0.866, "band_gap_with_spin_orbit_eV": 0.58, "dimensions_of_bonding": 3, "is_polar": false, "nearest_neighbours_Å": {"V–Br": 2.46, "Tl–Br": 3.38}, "neighbours": {"Tl": "12 Br at 3.38 to 3.97 Å", "V1 and V2": "6 Br at 2.46 to 2.52 Å [VBr₆ octahedron]", "Br1 and Br2": "1 V at 2.51 to 2.52 Å and 4 Tl at 3.49 to 3.51 Å", "Br3, Br4, Br5 and Br6": "1 V at 2.46 to 2.47 Å and 4 Tl (2 at 3.38 to 3.39 and 2 at 3.92 to 3.97 Å)"}, "lowest_mixture_of_other_formulas": [{"formula": "Tl2Br3", "space_group": "C2/c", "share_of_atoms": 0.556, "formation_energy_eV_per_atom": -0.826, "structure_is_from": "the Materials Project"}, {"formula": "VBr3", "space_group": "P-1", "share_of_atoms": 0.444, "formation_energy_eV_per_atom": -1.048, "structure_is_by_analogy": true}], "energy_above_that_mixture_meV_per_atom": 17}, "structure": {"cell": {"a": 9.917, "b": 10.752, "c": 9.853, "beta": 90.04}, "sites": [["Tl", "8j", 0.2488, 0.2505, 0.2506], ["V", "2a", 0, 0, 0], ["V", "2d", 0, 0.5, 0.5], ["Br", "4g", 0, 0.234, 0], ["Br", "4h", 0, 0.2661, 0.5], ["Br", "4i", 0.0418, 0, 0.7539], ["Br", "4i", 0.2447, 0, 0.044], ["Br", "4i", 0.2547, 0, 0.4591], ["Br", "4i", 0.4577, 0, 0.7461]], "relaxed_in": "r²SCAN+U+rVV10 (U = 1 eV on V)", "before_relaxation": {"source": "a calculated one from the Alexandria database", "space_group": "P2_1/c", "cell": {"a": 7.365, "b": 7.865, "c": 12.553, "beta": 125.31}, "sites": [["Tl", "4e", 0.2679, 0.0777, 0.7513], ["V", "2a", 0, 0, 0], ["Br", "4e", 0.1659, 0.0114, 0.238], ["Br", "4e", 0.2172, 0.7352, 0.0356], ["Br", "4e", 0.3136, 0.1789, 0.037]]}}, "notes_on_the_results": {"notes": ["The crystal's relaxation began in space group P2_1/c with 18 atoms in the primitive cell, and didn't keep that symmetry.", "Through its 12 Br, Tl shares faces with 6 Tl and 4 V, and corners with 12 Tl. Through its 6 Br, each V shares faces with 8 Tl.", "Another structure of this formula, one from Alexandria in space group P2_1/c, lies 2 meV per atom above the crystal, which counts as a tie, and has nearly the same volume.", "The magnetic order is undecided, since the lowest states are too close to rank with confidence.", "The gap depends on the order: in r²SCAN+U+rVV10 and on the same k-points, another state, with opposed spins and no net moment, has a gap that is 0.20 eV wider.", "Occupations of the d shells' natural orbitals, out of 1 for each spin, with U = 1 eV on V: V1, majority 0.99, 0.47, 0.43, 0.23, 0.22 and minority 0.36, 0.34, 0.15, 0.14, 0.09; V2, majority 0.99, 0.47, 0.42, 0.24, 0.22 and minority 0.36, 0.34, 0.15, 0.14, 0.09.", "The electrons with a U may settle in several states, and this is the lowest that a search found in this cell. The orbitals with a U have less symmetry than the starting structure, and the atoms were free to follow.", "Whether the band gap is direct is left open, since the calculated cell is nearly 2 copies of a smaller one, whose bands it folds together."]}, "run_times": {"relaxation_and_ground_state": ["The learned potential PET-OMat, first guess at the structure, which DFT may not use (18 atoms): 11 s on 4 vCPUs (AMD EPYC).", "Our DFT code, r²SCAN+U+rVV10 single point, 27 runs (spin-polarised): from 12 s (18 atoms, 24 k-points) to 2.0 min (36 atoms, 16 k-points, light settings) on 16 vCPUs, summing to 15 min.", "Our DFT code, r²SCAN+U+rVV10 single point (18 atoms, 36 k-points, light settings): 26 s on 4 vCPUs (Intel Xeon).", "Our DFT code, r²SCAN+U+rVV10 search for the lowest filling of the orbitals, 2 runs (18 atoms, spin-polarised, light settings): 6.9 min (4 k-points) and 9.1 min (8 k-points) on 4 vCPUs (Intel Xeon).", "Our DFT code, r²SCAN+U+rVV10 search for the lowest filling of the orbitals (36 atoms, 4 k-points, spin-polarised, light settings): 4.2 min on 16 vCPUs (Intel Xeon).", "Our DFT code, r²SCAN+U+rVV10 relaxation, 9 runs (spin-polarised): from 27 s (18 atoms, 36 k-points, 6 steps) to 5.7 min (36 atoms, 36 k-points, 10 steps) on 16 vCPUs, summing to 18 min.", "Our DFT code, r²SCAN+U+rVV10 single point with band energies, 4 runs (18 atoms, spin-polarised): from 17 s (24 k-points, bands at 22 k-points) to 59 s (80 k-points, bands at 144 k-points) on 16 vCPUs (Intel Xeon), summing to 2.5 min.", "Our DFT code, r²SCAN+U+rVV10+SOC single point with band energies (18 atoms, 24 k-points, bands at 22 k-points): 79 s on 16 vCPUs (Intel Xeon).", "Together these used 12 vCPU-hours."]}}